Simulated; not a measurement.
{"material": "amorphous SiO₂/largely crystalline HfO₂ with an oxide layer of 50% B and 50% Mo", "family": "dipole layers between amorphous silica and largely crystalline hafnia", "design": {"dopant": "Mo", "codopant": "B", "share": 50}, "added_cations_1e14_per_cm2": {"B": 3.63, "Mo": 3.63}, "method": "Learned potentials made this structure. NEP89 quenched the two films, and PET-MAD relaxed them, and then, with every mass set to 25 u, melted the middle of the stack at 5000 K, held it at 3200 K for 4.5 ps, cooled it to 1400 K in 9 ps and then to 100 K, and relaxed it. r²SCAN at 500 eV (PAW, Γ point, dipole correction) then relaxed it for up to 12 steps, towards 0.12 eV/Å. Atoms tagged 0 stayed where the potentials put them, and those tagged 2 moved as one body. The undoped stacks' and crystalline oxides' values were calculated beforehand in the DFT code, with the same PAW files. A threshold shift is the vacuum step of a blank, which is the same stack with a layer of HfO₂, less this stack's.", "check_against_measurements": "This method missed its check: for six elements, differences between mean shifts were 0.32 V off, where 0.25 was allowed and predicting no change gives 0.44. That supports a large change's direction, and not its size. The other quantities are unchecked. No measured shift was compared for B. No measured shift was compared for Mo.", "limits": "There is no silicon channel, gate metal or fixed charge, and the layer was put at the interface by hand. The potentials have no explicit long-range electrostatics. PET-MAD's energies favour large dipoles more than r²SCAN's do, so it probably exaggerates differences between layers. The slab's free faces can set its gap. The melt's height is fixed by an assumed volume for each oxide, which the added thickness mostly repeats.", "note": "This is one small glass. Its step scatters from glass to glass by 0.6 to 1.2 V, depending on the layer, so only the mean of many is a prediction. A state's shares are as the DFT code divides it among the atoms, and another division would give other shares.", "zero_of_the_shifts": "The blank only adds HfO₂ to HfO₂, which should shift nothing, yet its vacuum step lies 0.26 ± 0.05 V from that of the stack with no layer, for an unknown cause. So the zero of these shifts is unsure by about that much, and those from the blank were mostly more negative than the measured ones. This layer's mean shift is negative from the blank and positive from the stack with no layer, so the calculation doesn't show which way it moves a threshold.", "threshold_shift_of_all_cells_V": {"mean": -0.224, "standard_error": 0.072, "cells": 122, "mean_from_the_stack_with_no_layer": 0.048}, "r2SCAN": {"vacuum_step_hafnia_less_silica_eV": -0.766, "slab_gap_eV": 1.72, "highest_filled_state_shares": {"O": 0.94, "Si": 0.0, "Hf": 0.04, "Mo": 0.0, "B": 0.02}, "lowest_empty_state_shares": {"O": 0.38, "Si": 0.01, "Hf": 0.0, "Mo": 0.6, "B": 0.01}, "threshold_shift_V": -0.652, "largest_force_left_eV_per_angstrom": 0.09, "dopants": {"B": {"effective_coordination_number": 2.96, "oxygen_bond_angstrom": 1.36, "share_of_its_oxygens_on_Si": 0.36, "share_of_its_oxygens_on_Hf": 0.27}, "Mo": {"effective_coordination_number": 3.96, "oxygen_bond_angstrom": 1.792, "share_of_its_oxygens_on_Si": 0.18, "share_of_its_oxygens_on_Hf": 0.35}}, "Si_O_Si_bridges": 44, "oxygens_on_one_Si": 8, "O_O_bonds": 0}, "structure_from_the_learned_potentials": {"cell_angstrom": [10.5, 10.5, 30.0], "elements": "O O O O O O Si O O O O O Si Si O O Si O O Si O O Si Si O O O Si O Si Si O O O O O Si O O O Si O O Si Si Si O Si Si Si Si Si O O Si Si O O O O O Si O O Si O O O O O O O Hf O Hf Hf O Hf Hf Hf O Hf O O O O O O O Hf Hf O Hf Hf O O O O Hf O O O Hf O O O O Hf O O O O O Hf O O O Hf Hf Hf O Hf O O O Hf Hf O O O O O O O O O O Hf Hf O O O Hf O Mo O O O O O O B O O Mo O O O B B O Mo O B O O Mo O O O", "tags": "11011101000011110100001111110101011001101010001011111001111110011000000121112121222212212121211121221121211211122111211112222122112212222121112211111111111111111111111111", "positions_angstrom": [[8.718, 4.064, 10.844], [2.664, 10.269, 12.943], [5.738, 10.232, 6.435], [3.236, 5.192, 13.381], [10.271, 7.259, 18.754], [4.56, 1.206, 10.615], [6.43, 6.566, 7.663], [1.849, 5.411, 11.179], [1.25, 0.537, 7.548], [0.655, 1.933, 5.428], [3.642, 8.702, 6.873], [6.142, 5.999, 9.185], [4.818, 2.43, 11.647], [5.22, 6.975, 10.186], [10.054, 1.344, 9.234], [4.33, 7.402, 14.034], [0.728, 7.141, 8.064], [2.241, 1.902, 9.575], [9.621, 7.134, 5.518], [8.644, 1.46, 8.402], [10.139, 5.967, 7.822], [3.02, 0.403, 5.755], [2.576, 4.353, 12.169], [9.142, 0.147, 12.34], [5.346, 9.929, 12.855], [8.673, 1.594, 11.8], [9.986, 6.339, 11.615], [0.464, 3.868, 14.088], [0.461, 9.756, 5.322], [4.563, 6.042, 13.141], [0.999, 1.764, 8.585], [4.702, 6.242, 11.533], [2.16, 6.698, 7.412], [0.909, 7.352, 9.636], [6.36, 2.906, 11.55], [4.944, 6.432, 6.949], [1.363, 0.512, 5.932], [7.66, 2.3, 9.366], [7.944, 9.621, 11.937], [7.773, 0.113, 8.176], [3.334, 0.689, 9.716], [8.379, 9.39, 6.006], [3.87, 4.458, 18.672], [7.14, 9.61, 7.063], [4.124, 10.233, 6.813], [3.674, 7.267, 7.584], [4.428, 1.847, 13.098], [10.28, 2.947, 6.413], [0.969, 6.769, 11.127], [6.506, 8.926, 12.268], [1.691, 9.638, 11.803], [7.85, 2.701, 10.914], [9.653, 4.172, 13.22], [0.056, 8.493, 7.469], [9.87, 8.713, 6.016], [4.108, 0.31, 13.472], [0.156, 10.242, 11.885], [1.568, 8.02, 11.989], [3.739, 3.596, 11.338], [6.752, 7.96, 13.577], [9.182, 0.11, 14.012], [9.252, 5.818, 6.465], [8.962, 2.128, 6.951], [6.016, 8.254, 10.855], [9.058, 5.091, 12.045], [9.746, 4.379, 5.822], [3.961, 7.389, 9.179], [6.796, 8.162, 7.726], [7.65, 5.815, 6.871], [4.055, 0.388, 8.306], [0.745, 3.134, 7.728], [2.466, 9.982, 10.394], [5.222, 6.745, 23.147], [8.76, 4.307, 20.717], [5.255, 0.485, 19.336], [8.656, 5.688, 19.036], [5.222, 2.861, 24.621], [6.998, 8.417, 20.523], [3.472, 4.157, 24.251], [1.73, 0.737, 18.998], [1.722, 2.861, 24.623], [6.974, 9.408, 24.248], [10.472, 0.378, 22.862], [6.972, 2.907, 22.666], [0.276, 2.803, 15.248], [5.225, 8.113, 24.618], [5.222, 0.053, 24.673], [1.734, 9.659, 17.258], [3.47, 2.906, 22.666], [10.008, 2.798, 17.115], [3.472, 9.407, 24.248], [6.992, 9.812, 18.963], [6.97, 4.157, 24.25], [10.476, 3.231, 20.49], [5.291, 9.502, 20.754], [1.251, 7.006, 16.408], [3.472, 0.379, 22.859], [6.956, 1.773, 19.139], [8.72, 6.743, 23.148], [10.476, 8.158, 22.662], [8.726, 9.548, 20.81], [8.7, 1.755, 21.021], [10.473, 9.405, 24.25], [1.649, 1.602, 20.875], [3.474, 5.63, 22.861], [8.428, 3.687, 16.378], [5.154, 1.783, 20.995], [1.722, 6.743, 23.146], [3.18, 10.013, 19.585], [8.887, 0.941, 17.042], [6.943, 4.536, 18.958], [8.723, 8.112, 24.619], [8.722, 0.054, 24.678], [6.975, 3.217, 20.546], [4.178, 3.1, 16.206], [3.923, 7.181, 18.904], [10.473, 2.905, 22.668], [8.606, 0.513, 19.399], [10.354, 8.242, 20.58], [3.482, 3.272, 20.61], [9.707, 8.972, 16.45], [5.224, 1.494, 23.148], [3.474, 8.156, 22.664], [1.722, 5.303, 24.674], [5.222, 5.303, 24.675], [5.346, 5.843, 19.35], [1.722, 1.493, 23.15], [8.724, 2.862, 24.623], [6.988, 7.05, 19.068], [5.194, 4.365, 20.823], [8.719, 5.303, 24.677], [6.971, 5.629, 22.861], [1.714, 7.516, 20.956], [6.976, 8.158, 22.663], [1.722, 8.111, 24.617], [6.975, 0.381, 22.86], [1.723, 0.052, 24.676], [3.589, 8.256, 20.487], [10.471, 4.157, 24.252], [0.18, 9.723, 19.151], [5.286, 6.991, 21.059], [8.794, 6.964, 20.928], [8.724, 1.494, 23.151], [10.47, 5.629, 22.863], [0.506, 8.405, 17.378], [7.895, 5.423, 14.855], [1.643, 2.158, 17.399], [7.634, 5.653, 12.526], [1.722, 4.187, 20.591], [7.009, 1.371, 15.042], [10.138, 4.222, 18.57], [4.436, 10.304, 16.262], [3.504, 2.048, 18.943], [1.551, 3.387, 12.961], [8.117, 0.226, 15.52], [10.275, 1.751, 18.994], [4.056, 0.345, 15.08], [4.792, 0.436, 17.356], [7.118, 5.418, 13.77], [8.258, 5.02, 16.12], [4.535, 8.888, 16.26], [5.692, 7.945, 15.228], [2.005, 4.784, 16.724], [1.36, 5.71, 15.94], [0.814, 5.346, 14.765], [5.764, 5.228, 13.836], [3.07, 3.412, 17.404], [8.569, 5.948, 17.042], [5.923, 6.63, 16.221], [7.099, 9.28, 15.776]]}, "structure_after_r2SCAN": {"cell_angstrom": [10.5, 10.5, 30.0], "elements": "O O O O O O Si O O O O O Si Si O O Si O O Si O O Si Si O O O Si O Si Si O O O O O Si O O O Si O O Si Si Si O Si Si Si Si Si O O Si Si O O O O O Si O O Si O O O O O O O Hf O Hf Hf O Hf Hf Hf O Hf O O O O O O O Hf Hf O Hf Hf O O O O Hf O O O Hf O O O O Hf O O O O O Hf O O O Hf Hf Hf O Hf O O O Hf Hf O O O O O O O O O O Hf Hf O O O Hf O Mo O O O O O O B O O Mo O O O B B O Mo O B O O Mo O O O", "tags": "11011101000011110100001111110101011001101010001011111001111110011000000121112121222212212121211121221121211211122111211112222122112212222121112211111111111111111111111111", "positions_angstrom": [[8.749, 4.116, 10.739], [2.678, 10.348, 12.896], [5.738, 10.232, 6.435], [3.322, 5.208, 13.373], [10.532, 7.461, 18.565], [4.587, 1.266, 10.579], [6.43, 6.566, 7.663], [1.977, 5.53, 11.133], [1.25, 0.537, 7.548], [0.655, 1.933, 5.428], [3.642, 8.702, 6.873], [6.142, 5.999, 9.185], [4.864, 2.49, 11.604], [5.239, 7.002, 10.177], [10.052, 1.343, 9.229], [4.407, 7.446, 14.066], [0.728, 7.141, 8.064], [2.24, 1.914, 9.573], [9.621, 7.134, 5.518], [8.644, 1.46, 8.402], [10.139, 5.967, 7.822], [3.02, 0.403, 5.755], [2.668, 4.439, 12.106], [9.185, 0.213, 12.26], [5.369, 9.983, 12.768], [8.721, 1.664, 11.739], [10.06, 6.349, 11.586], [0.507, 3.93, 13.948], [0.461, 9.756, 5.322], [4.632, 6.096, 13.161], [0.999, 1.764, 8.585], [4.746, 6.315, 11.553], [2.16, 6.698, 7.412], [0.92, 7.408, 9.622], [6.407, 2.953, 11.526], [4.944, 6.432, 6.949], [1.363, 0.512, 5.932], [7.652, 2.318, 9.332], [7.974, 9.701, 11.853], [7.773, 0.113, 8.176], [3.354, 0.721, 9.709], [8.379, 9.39, 6.006], [4.092, 4.677, 18.429], [7.14, 9.61, 7.063], [4.124, 10.233, 6.813], [3.674, 7.267, 7.584], [4.454, 1.905, 13.048], [10.28, 2.947, 6.413], [1.024, 6.832, 11.11], [6.545, 8.995, 12.195], [1.716, 9.691, 11.767], [7.88, 2.756, 10.863], [9.653, 4.164, 13.122], [0.056, 8.493, 7.469], [9.87, 8.713, 6.016], [4.138, 0.362, 13.402], [0.188, 10.3, 11.785], [1.589, 8.082, 11.986], [3.821, 3.678, 11.271], [6.81, 8.04, 13.508], [9.268, 0.189, 13.919], [9.252, 5.818, 6.465], [8.962, 2.128, 6.951], [6.054, 8.295, 10.796], [9.094, 5.119, 11.958], [9.746, 4.379, 5.822], [3.961, 7.389, 9.179], [6.796, 8.162, 7.726], [7.65, 5.815, 6.871], [4.055, 0.388, 8.306], [0.745, 3.134, 7.728], [2.514, 9.994, 10.368], [5.453, 6.992, 22.964], [8.988, 4.532, 20.534], [5.488, 0.701, 19.182], [8.883, 5.894, 18.87], [5.452, 3.108, 24.437], [7.225, 8.631, 20.342], [3.703, 4.404, 24.067], [1.958, 0.949, 18.821], [1.953, 3.109, 24.44], [7.204, 9.655, 24.065], [10.703, 0.626, 22.679], [7.203, 3.155, 22.483], [0.399, 2.846, 15.098], [5.456, 8.36, 24.435], [5.453, 0.301, 24.489], [1.953, 9.802, 17.065], [3.701, 3.154, 22.482], [10.201, 2.963, 16.976], [3.703, 9.655, 24.065], [7.224, 10.027, 18.795], [7.201, 4.404, 24.067], [10.714, 3.453, 20.314], [5.517, 9.726, 20.578], [1.394, 7.159, 16.141], [3.703, 0.627, 22.675], [7.185, 1.985, 18.971], [8.951, 6.991, 22.965], [10.706, 8.405, 22.479], [8.959, 9.761, 20.646], [8.93, 1.987, 20.845], [10.703, 9.652, 24.066], [1.886, 1.842, 20.686], [3.704, 5.877, 22.678], [8.645, 3.89, 16.248], [5.378, 2.019, 20.813], [1.953, 6.991, 22.963], [3.395, 10.228, 19.416], [9.055, 1.114, 16.921], [7.177, 4.75, 18.769], [8.954, 8.36, 24.436], [8.953, 0.301, 24.494], [7.196, 3.442, 20.363], [4.421, 3.228, 16.032], [4.137, 7.395, 18.721], [10.704, 3.152, 22.485], [8.839, 0.714, 19.253], [10.593, 8.462, 20.394], [3.699, 3.493, 20.425], [9.888, 9.172, 16.282], [5.454, 1.741, 22.964], [3.704, 8.404, 22.48], [1.953, 5.55, 24.49], [5.453, 5.551, 24.492], [5.57, 6.072, 19.143], [1.953, 1.741, 22.967], [8.954, 3.11, 24.44], [7.222, 7.264, 18.887], [5.408, 4.594, 20.612], [8.949, 5.55, 24.493], [7.202, 5.877, 22.677], [1.945, 7.738, 20.783], [7.207, 8.405, 22.479], [1.953, 8.359, 24.434], [7.206, 0.629, 22.677], [1.954, 0.3, 24.492], [3.814, 8.472, 20.307], [10.702, 4.405, 24.069], [0.404, 9.93, 18.96], [5.516, 7.217, 20.865], [9.037, 7.189, 20.736], [8.955, 1.742, 22.968], [10.701, 5.877, 22.679], [0.711, 8.567, 17.162], [8.023, 5.608, 14.74], [1.86, 2.362, 17.223], [7.67, 5.705, 12.416], [1.954, 4.421, 20.402], [7.142, 1.496, 14.966], [10.376, 4.422, 18.392], [4.571, 10.392, 16.181], [3.731, 2.268, 18.748], [1.588, 3.474, 12.808], [8.249, 0.349, 15.446], [10.501, 1.95, 18.836], [4.096, 0.348, 15.001], [4.994, 0.592, 17.204], [7.207, 5.522, 13.69], [8.464, 5.22, 15.984], [4.715, 8.981, 16.255], [5.816, 8.025, 15.196], [2.243, 4.953, 16.416], [1.483, 5.853, 15.703], [0.819, 5.428, 14.6], [5.86, 5.3, 13.819], [3.293, 3.612, 17.189], [8.821, 6.163, 16.873], [6.094, 6.725, 16.205], [7.227, 9.395, 15.674]]}, "run_times": ["melt and quench of 2 cells with the learned potential PET-MAD, 64 runs (170 atoms): 2,168 to 5,358 s each on 4 vCPUs (AMD EPYC, Intel Xeon).", "r²SCAN relaxation, 128 runs (170 atoms): 112 to 1,341 s each on 16 vCPUs (AMD EPYC, Intel Xeon).", "HSE06 single point, 4 runs (170 atoms): 652 to 922 s each on 16 vCPUs (AMD EPYC, Intel Xeon)."]}